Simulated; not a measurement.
{"material": "Zr2Ag", "space_group": "I4/mmm (139)", "method": "Plane-wave PAW DFT in our DFT code, on a perfect, fully ordered crystal, which may really be disordered, or stable only at another pressure or temperature. The main method, r²SCAN, relaxed it at 0 K within its space group, and searched its primitive cell for a lower electronic or magnetic state. Its Fermi surface is in r²SCAN, PBEsol, LAK (the meta-GGA of Lebeda, Aschebrock and Kümmel), HSE06 and r²SCAN with spin–orbit coupling, all from that structure and any moments, with no further search. Spin–orbit coupling is left out unless it's named. The interpolated bands were cut into sheets at a row of energies, for a thermal mean at 295 K, and Chambers's formula was summed over the electrons' semiclassical orbits on them, without magnetic breakdown. Except in any section on phonons, the scattering isn't calculated. Every state is assumed to have either the same mean free path λ or the same relaxation time, whose size then cancels from the weak-field Hall coefficient.", "definitions": "The Hall tensor R is that of E = (R B) × J, and is negative for electrons. Its mean is a third of its trace. The Hall density is 1/|eR|, from that mean, and counts the carriers only for a single round pocket. ρλ is the resistivity times an equal path, and its mean is that of the mean conductivity. The Hall mobility is the size of the mean R over the mean resistivity, so in an anisotropic metal it mixes directions. It's left out where the anisotropy is extreme, or puts it above the mobility for every choice of axes. The ballistic conductance is per area of the named plane. x lies along a, y in the plane of a and b, and z at right angles to both.", "tests": "Our tests, as shares of a Hall tensor's largest component (or of 0.5e-10 m³/C, if that is more), for assumed scattering: in the main method, finer meshes and sheets moved about 4,000 metals' tensors at 0 K by a median 0.3%, about one in 100 by over 10%, and the worst by 56%. Our own sum over the triangles stands in for the orbits where the usual sheets failed, where ρλ differs over tenfold between directions, or where the tensors at 0 and 295 K lie very far apart. In PBEsol, VASP with BoltzTraP2 repeated 131 cells of up to 8 atoms within a median 2.5% for equal paths and 5% for equal times, though a tenth were over about 20% off, and the worst 73%. The finer settings moved the mean transverse magnetoresistance at 100 T nm by a median 0.3% of itself and up to 20%, where it's over 0.001%. HSE06's k-mesh is twice as coarse as the others', and neither it nor the phonons' meshes were tested.", "lab_check": "Our Hall coefficients missed their lab check, which was fixed beforehand for equal paths. In 15 nonmagnetic compounds at room temperature, two of them silicides and none an aluminide, the main method's differed from the measured ones by a median 59%, with one sign wrong, and 5 of 14 elements' signs were wrong too. For equal times the compounds' differed by 57%, with no sign wrong. With the phonons' own scattering they differed by 39%, with no sign wrong, in the 14 that gave a value. Most of the measurements are of films or were read off figures, and three doubtful ones were left out. Other studies of three of our worst misses, which we looked for only afterwards, differ from those used by up to tenfold and lie nearer to ours, so these figures may overstate our errors up to twofold.", "series": ["Crystals in I4/mmm with 1 Ag and 2 X in the primitive cell: Hall coefficients", "Crystals in I4/mmm with 2 Zr and 1 X in the primitive cell: Hall coefficients"], "doubts": ["Some of these results are doubtful; see the notes after them."], "with_the_phonons'_scattering": {"method": "The linearised Boltzmann equation was solved at 295 K, at each functional's own 0 K lattice and without spin–orbit coupling, with harmonic phonons and their couplings from density-functional perturbation theory. It leaves out thermal expansion, anharmonicity, defects and all other scattering. The mean free path is ρλ over the resistivity, averaged over three axes.", "by_method": {"r²SCAN": {"Hall_coefficient_1e-10_m3_C": {"field along a": 5.68, "field along c": 0.83, "mean": 4.07}, "resistivity_uohm_cm": {"along a": 27.9, "along c": 21.5, "mean": 25.4}, "mean_free_path_nm": 6.65, "Hall_mobility_cm2_V_s": 16.0, "cell_lengths_A": [3.257, 3.257, 12.044]}, "PBEsol": {"Hall_coefficient_1e-10_m3_C": {"field along a": 3.31, "field along c": 0.529, "mean": 2.39}, "resistivity_uohm_cm": {"along a": 29.9, "along c": 22.0, "mean": 26.7}, "mean_free_path_nm": 5.17, "Hall_mobility_cm2_V_s": 8.9, "cell_lengths_A": [3.205, 3.205, 12.007]}, "RPBE": {"Hall_coefficient_1e-10_m3_C": {"field along a": 4.5, "field along c": 1.35, "mean": 3.45}, "resistivity_uohm_cm": {"along a": 29.4, "along c": 20.0, "mean": 25.4}, "mean_free_path_nm": 6.32, "Hall_mobility_cm2_V_s": 14.0, "cell_lengths_A": [3.282, 3.282, 12.29]}}, "the_resistivity's_lab_check": "This method missed its lab check. At room temperature the main method differed from the measured phonon-limited resistivities of 10 compounds by a factor of 1.6 on average (7 too low). Studies of one compound can differ by 70%. It differed from 16 less certain values, most of which include defects' resistance, by a factor of 1.9 on average (15 too low)."}, "Hall_coefficient_at_295_K_for_assumed_scattering_1e-10_m3_C": {"r²SCAN": {"equal_mean_free_paths": {"field along a": 0.338, "field along c": -2.27, "mean": -0.529}, "equal_relaxation_times": {"field along a": 5.01, "field along c": 1.12, "mean": 3.71}}, "PBEsol": {"equal_mean_free_paths": {"field along a": -0.791, "field along c": -2.93, "mean": -1.5}, "equal_relaxation_times": {"field along a": 3.93, "field along c": 0.726, "mean": 2.87}}, "LAK": {"equal_mean_free_paths": {"field along a": 1.71, "field along c": -1.09, "mean": 0.778}, "equal_relaxation_times": {"field along a": 5.8, "field along c": 1.62, "mean": 4.41}}, "HSE06": {"equal_mean_free_paths": {"field along a": 4.39, "field along c": 1.11, "mean": 3.29}, "equal_relaxation_times": {"field along a": 7.02, "field along c": 1.93, "mean": 5.32}}, "r²SCAN with spin–orbit coupling": {"equal_mean_free_paths": {"field along a": 0.411, "field along c": -2.19, "mean": -0.457}, "equal_relaxation_times": {"field along a": 5.06, "field along c": 1.16, "mean": 3.76}}}, "its_mean_for_equal_paths": {"sign": "The methods disagree on its sign.", "range_across_methods_1e-10_m3_C": 4.79, "as_percent_of_their_mean_size": 370.0, "equal_times_give_the_opposite_sign_in": ["r²SCAN", "PBEsol", "r²SCAN with spin–orbit coupling"]}, "from_that_mean": {"LAK": {"sign": "as of holes", "Hall_density_1e22_per_cm3": 8.02, "Hall_density_per_atom": 1.71, "Hall_mobility_for_each_nm_of_path_cm2_V_s": 0.429}, "HSE06": {"sign": "as of holes", "Hall_density_1e22_per_cm3": 1.89, "Hall_density_per_atom": 0.404, "Hall_mobility_for_each_nm_of_path_cm2_V_s": 1.66}}, "by_band_in_r²SCAN_for_equal_paths": {"about": "The bands near the Fermi level, upwards in energy, but for those with next to no part. Two that a screw axis sticks together on a face of the zone count as one.", "bands": [{"percent_of_the_conductivity": 88.3, "part_of_the_mean_Hall_coefficient_1e-10_m3_C": 2.28}, {"percent_of_the_conductivity": 11.7, "part_of_the_mean_Hall_coefficient_1e-10_m3_C": -2.81}]}, "magnetoresistance": {"about": "The rise of the resistivity in a field, in % and to no finer than 0.001, for equal paths. It depends only on the field times the path. A mean is over fields and currents along x, y and z. These values have no lab check.", "transverse_mean": {"r²SCAN": {"100 T nm": 0.86, "1000 T nm": 37.0}, "PBEsol": {"100 T nm": 0.89, "1000 T nm": 39.0}, "LAK": {"100 T nm": 0.84, "1000 T nm": 34.0}, "HSE06": {"100 T nm": 0.72, "1000 T nm": 29.0}, "r²SCAN with spin–orbit coupling": {"100 T nm": 0.86, "1000 T nm": 37.0}}, "longitudinal_mean": {"r²SCAN": {"100 T nm": 0.53, "1000 T nm": 17.0}, "PBEsol": {"100 T nm": 0.53, "1000 T nm": 17.0}, "LAK": {"100 T nm": 0.53, "1000 T nm": 18.0}, "HSE06": {"100 T nm": 0.58, "1000 T nm": 20.0}, "r²SCAN with spin–orbit coupling": {"100 T nm": 0.53, "1000 T nm": 18.0}}, "in_r²SCAN_at_100_T_nm": {"field along x": {"current along x": 0.55, "current along y": 0.91, "current along z": 1.1}, "field along y": {"current along x": 0.91, "current along y": 0.55, "current along z": 1.1}, "field along z": {"current along x": 0.61, "current along y": 0.61, "current along z": 0.5}}}, "Fermi_surface": {"r²SCAN": {"rho_lambda_1e-16_ohm_m2": {"along a": 17.8, "along c": 15.6, "mean": 17.0}, "mean_speed_1e5_m_s": 5.16, "ballistic_conductance_1e15_S_m2": {"(001)": 0.452, "(100)": 0.441, "(110)": 0.417, "(101)": 0.437, "(111)": 0.422}}, "PBEsol": {"rho_lambda_1e-16_ohm_m2": {"along a": 16.5, "along c": 13.6, "mean": 15.4}, "mean_speed_1e5_m_s": 4.89, "ballistic_conductance_1e15_S_m2": {"(001)": 0.506, "(100)": 0.477, "(110)": 0.453, "(101)": 0.474, "(111)": 0.459}}, "LAK": {"rho_lambda_1e-16_ohm_m2": {"along a": 18.5, "along c": 17.4, "mean": 18.1}, "mean_speed_1e5_m_s": 5.21, "ballistic_conductance_1e15_S_m2": {"(001)": 0.412, "(100)": 0.417, "(110)": 0.397, "(101)": 0.414, "(111)": 0.402}}, "HSE06": {"rho_lambda_1e-16_ohm_m2": {"along a": 19.7, "along c": 19.9, "mean": 19.8}, "mean_speed_1e5_m_s": 5.91, "ballistic_conductance_1e15_S_m2": {"(001)": 0.366, "(100)": 0.389, "(110)": 0.371, "(101)": 0.384, "(111)": 0.374}}, "r²SCAN with spin–orbit coupling": {"rho_lambda_1e-16_ohm_m2": {"along a": 17.9, "along c": 15.6, "mean": 17.1}, "mean_speed_1e5_m_s": 5.16, "ballistic_conductance_1e15_S_m2": {"(001)": 0.45, "(100)": 0.439, "(110)": 0.414, "(101)": 0.435, "(111)": 0.42}}}, "at_0_K": {"Hall_coefficient_1e-10_m3_C": {"r²SCAN": {"equal_mean_free_paths": {"field along a": 0.223, "field along c": -2.43, "mean": -0.663}, "equal_relaxation_times": {"field along a": 5.11, "field along c": 1.19, "mean": 3.8}}}, "largest_change_of_a_component_with_finer_meshes_and_sheets_in_r²SCAN": {"equal_mean_free_paths": {"1e-10_m3_C": 0.001, "percent_of_the_largest_component": 0.0}, "equal_relaxation_times": {"1e-10_m3_C": 0.009, "percent_of_the_largest_component": 0.2}}}, "copper_calculated_likewise": {"Hall_coefficient_at_295_K_1e-10_m3_C": {"with_the_phonons'_scattering": {"r²SCAN": -0.399, "PBEsol": -0.389, "RPBE": -0.477}, "equal_mean_free_paths": {"r²SCAN": -0.357, "PBEsol": -0.358, "LAK": -0.35, "HSE06": -0.375}, "equal_relaxation_times": {"r²SCAN": -0.452, "PBEsol": -0.453, "LAK": -0.444, "HSE06": -0.472}}, "transverse_magnetoresistance_at_100_T_nm_percent": {"r²SCAN": 0.027, "PBEsol": 0.027, "LAK": 0.027, "HSE06": 0.028}}, "structure_in_r²SCAN": {"conventional_cell": {"lengths_A": [3.2575, 3.2575, 12.0437], "angles_deg": [90.0, 90.0, 90.0]}, "primitive_vectors_A": [[-1.6287, 1.6287, 6.0218], [1.6287, -1.6287, 6.0218], [1.6287, 1.6287, -6.0218]], "fractional_sites": [["Zr", 0.3373, 0.3373, 0.0], ["Zr", 0.6627, 0.6627, 0.0], ["Ag", 0.0, 0.0, 0.0]]}, "notes_on_the_results": {"doubts": ["The mean Hall coefficient's sign depends on the scattering: r²SCAN's for equal paths is the opposite of that for equal times and the phonons' own scattering in r²SCAN, PBEsol and RPBE, and so may be wrong.", "In r²SCAN its bands' parts of the mean Hall coefficient for equal paths nearly cancel, so unequal scattering could change even its sign."]}, "run_times": ["r²SCAN relaxation of the crystal, with a search for lower electronic states, in our DFT code (3 atoms): 226 s on 32 vCPUs (AMD EPYC).", "r²SCAN Fermi sheets at 295 K, with their orbits in a magnetic field, in our DFT code (3 atoms): 65 s on 16 vCPUs (AMD EPYC).", "r²SCAN Fermi sheets at 0 K, with their orbits in a magnetic field, in our DFT code, 2 runs (3 atoms): 53 to 55 s each on 16 vCPUs (AMD EPYC, Intel Xeon).", "PBEsol Fermi sheets at 295 K, with their orbits in a magnetic field, in our DFT code (3 atoms): 45 s on 16 vCPUs (AMD EPYC).", "LAK Fermi sheets at 295 K, with their orbits in a magnetic field, in our DFT code (3 atoms): 58 s on 16 vCPUs (Intel Xeon).", "HSE06 Fermi sheets at 295 K, with their orbits in a magnetic field, in our DFT code (3 atoms): 104 s on 16 vCPUs (Intel Xeon).", "r²SCAN with spin–orbit coupling Fermi sheets at 295 K, with their orbits in a magnetic field, in our DFT code (3 atoms): 160 s on 16 vCPUs (AMD EPYC 9755).", "r²SCAN phonons and their Hall coefficient, in our DFT code (3 atoms): 530 s on 32 vCPUs (AMD EPYC).", "PBEsol relaxation of the crystal, with a search for lower electronic states, in our DFT code (3 atoms): 186 s on 32 vCPUs (Intel Xeon).", "PBEsol phonons and their Hall coefficient, in our DFT code (3 atoms): 1,275 s on 32 vCPUs (AMD EPYC 9755).", "RPBE relaxation of the crystal, with a search for lower electronic states, in our DFT code (3 atoms): 161 s on 32 vCPUs (AMD EPYC).", "RPBE phonons and their Hall coefficient, in our DFT code (3 atoms): 469 s on 32 vCPUs (AMD EPYC)."]}